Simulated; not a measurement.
{"formula": "Pd2AuSe3", "space_group": "P-3m1", "property": "orbital make-up of the electronic states", "method": {"name": "r²SCAN, with Löwdin's projections of the states", "program": "our DFT code", "known_error": "In our tests on 61 crystals, our DFT code and VASP agreed within 0.05 eV on a centre and 1 point on a share nine times in ten, but another choice of orbitals often changes a share by 10 to 60% of itself, and typically moves a centre by 0.1 eV, or by 0.3 for an early metal's d and 0.7 for a metal's p."}, "notes": ["Our DFT code projects the states on free atoms' orbitals, made orthogonal by Löwdin's method, and our own script averages over energy, so counts and shares are approximate.", "A shell's centre is the mean energy of the middle 80% of its filled states, over all its element's atoms, and its marks are the means around their 10% and 90% points. Its count includes its share of the bonds, so a formally empty shell has one too.", "Energies are from the Fermi level, and states are counted down to −12 eV, or −17 for Se 4p. A shell may have gaps between its marks, so its centre is a mean and needn't be a level. Weight in a distant band can pull a mark far out, and the centre too.", "Densities of states are of both spins, and are converged to about 5%, except beside narrow peaks and in dips. Those at the Fermi level are averaged over about 0.1 eV, so beside a steep edge they take in its tail.", "The rest of the states lies in shells that aren't named, such as most elements' outer s, or in no orbital, as between the atoms. Most metals' empty p shells aren't projected on, so their neighbours' counts and shares take in part of that weight.", "These states are calculated without spin–orbit coupling, which would split Au 5d and Se 4p."], "values": {"filled_shells": {"Pd 4d": {"electrons_per_atom": 8.9, "centre_eV": -3.14, "lower_mark_eV": -5.1, "upper_mark_eV": -1.4}, "Au 5d": {"electrons_per_atom": 9.7, "centre_eV": -3.33, "lower_mark_eV": -4.8, "upper_mark_eV": -1.9}, "Se 4p": {"electrons_per_atom": 4.3, "centre_eV": -3.2, "lower_mark_eV": -5.6, "upper_mark_eV": -0.7}}, "states_at_the_fermi_level_per_eV_per_atom": 0.27, "mean_states_per_eV_per_atom_in_ranges_from_the_fermi_level": {"−1.5 to 0 eV": 0.79, "−0.3 to 0 eV": 0.5, "0 to 0.3 eV": 0.18, "0 to 1.5 eV": 0.29}, "shares_at_the_fermi_level_percent": {"Se 4p": 50, "Pd 4d": 25, "Au 5d": 15, "the rest": 10}, "states_at_the_fermi_level_per_eV_per_atom_of_its_element": {"Pd 4d": 0.2, "Au 5d": 0.25, "Se 4p": 0.27}}, "structure": {"cell": {"a": 7.407, "c": 5.052}, "sites": [["Pd", "1a", 0, 0, 0], ["Pd", "3e", 0.5, 0, 0], ["Au", "2d", "1/3", "2/3", 0.3569], ["Se", "6i", 0.1756, 0.8244, 0.7467]], "relaxed_in": "r²SCAN", "starting_structure": "a calculated one from the Alexandria database"}, "ground_state": {"method": "r²SCAN", "program": "our DFT code", "energy_above_hull_meV_per_atom": 47, "magnetic_order": "none"}, "notes_on_the_results": {"notes": ["Within 1.5 eV of the Fermi level the density of states, per eV and atom and averaged over about 0.1 eV, is highest (1.26) at −1.00 eV. Within 1.5 eV of the Fermi level it is lowest (0.17) at +0.20 eV."]}, "run_times": {"this_property": ["Our DFT code, r²SCAN single point with density of states (12 atoms, 252 k-points, 1,300-point k-mesh for the density of states): 23 s on 16 vCPUs (Intel Xeon)."]}}